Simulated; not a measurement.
{"formula": "In2SeS", "space_group": "P3m1", "property": "phonon spectrum", "method": {"name": "harmonic phonons by finite displacements in r²SCAN+rVV10", "program": "Our DFT code for the forces and phonopy 4.13 for the interpolation, with our own scripts for the force constants and sums", "known_error": "In our tests of r²SCAN, 11 of 136 crystals with a measured structure had an imaginary mode, and in 7 crystals whose lowest mode was at 20i to 73i cm⁻¹, VASP's lay within 9 cm⁻¹ of it."}, "notes": ["The force constants are from frozen waves at 4 distinct wavevectors, on a superlattice that is at least 8 Å across.", "The LO–TO splitting is from Born charges and ε∞ found by perturbation theory in our DFT code with r²SCAN.", "The optical frequencies at Γ are without the shift of the longitudinal modes.", "The zone's boundary is listed only where a wave doubles the cell.", "A negative frequency is an imaginary one."], "caution": "Some of these results are doubtful; see the notes after them.", "values": {"has_imaginary_modes": true, "most_imaginary_frequency_cm-1": -12, "most_imaginary_at": "A", "highest_frequency_cm-1": 367, "optical_frequencies_at_gamma_cm-1": [22, 22, 116, 143, 143, 176, 176, 199, 354], "highest_longitudinal_frequency_at_gamma_cm-1": 367, "frequencies_at_zone_boundary_cm-1": {"A": [-12, -12, 24, 24, 27, 114, 143, 143, 176, 176, 200, 367], "M": [32, 38, 54, 65, 84, 112, 157, 181, 190, 195, 203, 337], "L": [36, 37, 54, 60, 88, 112, 157, 182, 190, 194, 203, 339]}, "dispersion_cm-1": {"(ζ, 0, 0)": {"ζ = 0": [0, 0, 0, 22, 23, 116, 143, 158, 176, 199, 201, 354], "ζ = 1/8*": [-24, 16, 29, 41, 51, 112, 145, 165, 176, 194, 205, 351], "ζ = 1/6*": [-25, 20, 33, 50, 61, 111, 147, 169, 177, 192, 206, 349], "ζ = 1/4*": [-23, 28, 41, 65, 77, 108, 150, 177, 178, 188, 208, 344], "ζ = 3/8*": [16, 35, 51, 69, 85, 110, 155, 181, 187, 189, 207, 339], "ζ = 1/2": [32, 38, 54, 65, 84, 112, 157, 181, 190, 195, 203, 337]}, "(ζ, ζ, 0)": {"ζ = 0": [0, 0, 0, 22, 23, 116, 143, 158, 176, 199, 201, 354], "ζ = 1/8*": [-27, 30, 44, 58, 68, 108, 150, 173, 179, 189, 206, 346], "ζ = 1/6*": [-25, 39, 55, 65, 77, 106, 155, 179, 182, 187, 206, 342], "ζ = 1/4*": [-20, 56, 58, 72, 89, 105, 165, 184, 186, 190, 201, 337], "ζ = 1/3*": [-22, 53, 66, 69, 100, 103, 176, 179, 185, 194, 197, 336], "ζ = 1/2": [32, 38, 54, 65, 84, 112, 157, 181, 190, 195, 203, 337]}, "(0, 0, ζ)": {"ζ = 0": [0, 0, 0, 22, 22, 117, 143, 143, 176, 176, 200, 367], "ζ = 1/8*": [-5, -5, 10, 23, 23, 117, 143, 143, 176, 176, 200, 367], "ζ = 1/4*": [-9, -9, 19, 23, 23, 115, 143, 143, 176, 176, 200, 367], "ζ = 3/8*": [-11, -11, 24, 24, 25, 114, 143, 143, 176, 176, 200, 367], "ζ = 1/2": [-12, -12, 24, 24, 27, 114, 143, 143, 176, 176, 200, 367]}}, "density_of_states": {"bin_width_cm-1": 20, "percent_of_modes": [3, 7, 12, 9, 6, 8, 0, 6, 8, 21, 7, 0, 0, 0, 0, 0, 4, 4, 0], "percent_imaginary": 5.2}, "mean_frequency_cm-1": null, "zero_point_energy_meV_per_atom": null, "vibrational_entropy_J_per_K_mol_atoms": null, "isochoric_heat_capacity_J_per_K_mol_atoms": null}, "structure": {"cell": {"a": 4.01, "c": 9.244}, "sites": [["In", "1a", 0, 0, 0], ["In", "1b", "1/3", "2/3", 0.4262], ["Se", "1a", 0, 0, 0.5609], ["S", "1b", "1/3", "2/3", 0.1664]], "relaxed_in": "r²SCAN+rVV10", "starting_structure": "a calculated one from the Alexandria database"}, "ground_state": {"method": "r²SCAN+rVV10", "program": "our DFT code", "energy_above_hull_meV_per_atom": 159, "magnetic_order": "none"}, "notes_on_the_results": {"notes": ["There are imaginary modes at 1 of the 4 wavevectors that were calculated. The lowest calculated mode is 12i cm⁻¹ at A. It has 68% of its kinetic energy on In, 22% on Se and 10% on S, and moves the atoms mostly perpendicular to c. So the crystal would probably distort at 0 K, unless zero-point motion prevents it. Heat can make such a structure stable, which harmonic phonons can't show. The interpolation between the waves goes down to 26i cm⁻¹, which may be its own error.", "The sums over the modes don't count as values, since they need every mode to be real. With every imaginary mode, which is 5.2% of all, taken as a real one of the same size, the sums over the zone give a mean frequency of 134 cm⁻¹, a zero-point energy of 25.0 meV per atom, and at 298 K an entropy of 43.9 and a heat capacity of 23.8 J/(K·mol of atoms). The lowest gap in the spectrum runs from 117 to 143 cm⁻¹.", "The dispersion's lines are in the reciprocal axes of the conventional cell, and run from Γ up to the wave that doubles the primitive cell. A point with * is interpolated, which is least sure for the lowest branches, and can make a real mode imaginary. At ζ = 0 the longitudinal modes have their shift for that direction. On a superlattice under 10 Å across, a low mode with * can be off by half or more, as one was in our test of HfVGe. A mode with * that lies below the lowest calculated one may be the interpolation's own error. Here the interpolation may well make the lowest modes too soft.", "The remaining notes are on the crystal's structure and ground state.", "At its size, the gap in r²SCAN+rVV10 is typically 20 to 40% too narrow, by our tests, and can be under half the real one."]}, "run_times": {"this_property": ["Our DFT code, r²SCAN+rVV10 single point (4 atoms, 576 k-points): 16 s on 4 vCPUs (AMD EPYC).", "Our DFT code, r²SCAN+rVV10 single point, 28 runs: from 15 s (4 atoms, 576 k-points) to 45 s (8 atoms, 288 k-points) on 16 vCPUs (AMD EPYC), summing to 13 min.", "Our DFT code, r²SCAN DFPT permittivity and Born charges with their ground state (4 atoms, 144 k-points, further k-points of its own for the field's response): 23 s on 4 vCPUs (Intel Xeon 6975P-C).", "phonopy, phonon spectrum and thermal properties from given force constants (4 atoms): 2 s on 4 vCPUs (AMD EPYC).", "phonopy, phonon density of states from given force constants (4 atoms): 1 s on 4 vCPUs (AMD EPYC).", "phonopy, phonon dispersion from given force constants (4 atoms): 1 s on 4 vCPUs (AMD EPYC).", "Together these used 3.5 vCPU-hours."]}}